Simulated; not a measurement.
{"formula": "Rb2PdI3F", "space_group": "Amm2", "property": "orbital make-up of the electronic states", "method": {"name": "r²SCAN+rVV10, with Löwdin's projections of the states", "program": "our DFT code", "known_error": "In our tests on 61 crystals, our DFT code and VASP agreed within 0.05 eV on a centre and 1 point on a share nine times in ten, but another choice of orbitals often changes a share by 10 to 60% of itself, and typically moves a centre by 0.1 eV, or by 0.3 for an early metal's d and 0.7 for a metal's p."}, "notes": ["Our DFT code projects the states on free atoms' orbitals, made orthogonal by Löwdin's method, and our own script averages over energy, so counts and shares are approximate.", "A shell's centre is the mean energy of the middle 80% of its filled states, over all its element's atoms, and its marks are the means around their 10% and 90% points. Its count includes its share of the bonds, so a formally empty shell has one too.", "What a shell has below the lowest energy that is counted, as in the 2s bands of N, O and F, is left out, so its count can be short.", "Energies are from the valence-band top, and states are counted down to −12 eV, or −17 for Rb 4p. A shell may have gaps between its marks, so its centre is a mean and needn't be a level. Weight in a distant band can pull a mark far out, and the centre too.", "The shares of the highest filled and the lowest empty state are means over any states that are degenerate with them. Those within 0.3 eV can differ, since a flatter band nearby can outweigh that state.", "The rest of the states lies in shells that aren't named, such as most elements' outer s, or in no orbital, as between the atoms. Most metals' empty p shells aren't projected on, so their neighbours' counts and shares take in part of that weight.", "These states are calculated without spin–orbit coupling, which would split I 5p and Rb 4p."], "caution": "The crystal's structure or ground state is in some doubt; see the notes after the results.", "structure": {"cell": {"a": 4.334, "b": 9.41, "c": 11.828}, "sites": [["Rb", "4d", 0, 0.1926, 0], ["Pd", "2b", 0.5, 0, 0.2361], ["I", "2b", 0.5, 0, 0.452], ["I", "4e", 0.5, 0.2198, 0.739], ["F", "2b", 0.5, 0, 0.0583]], "relaxed_in": "r²SCAN+rVV10", "starting_structure": "a calculated one from the Open Quantum Materials Database"}, "values": {"filled_shells": {"Rb 4p": {"electrons_per_atom": 6.0, "centre_eV": -10.29, "lower_mark_eV": -10.6, "upper_mark_eV": -10.1}, "Pd 4d": {"electrons_per_atom": 9.0, "centre_eV": -1.82, "lower_mark_eV": -4.2, "upper_mark_eV": -0.6}, "I 5p": {"electrons_per_atom": 5.4, "centre_eV": -1.82, "lower_mark_eV": -3.5, "upper_mark_eV": -0.5}, "F 2p": {"electrons_per_atom": 5.7, "centre_eV": -3.95, "lower_mark_eV": -4.9, "upper_mark_eV": -2.2}}, "shares_within_0.3_eV_of_the_valence_band_top_percent": {"I 5p": 75, "Pd 4d": 24, "the rest": 1}, "shares_within_0.3_eV_of_the_conduction_band_bottom_percent": {"I 5p": 44, "Pd 4d": 43, "F 2p": 6, "the rest": 7}, "shares_of_the_highest_filled_state_percent": {"I 5p": 73, "Pd 4d": 27}, "shares_of_the_lowest_empty_state_percent": {"Pd 4d": 46, "I 5p": 40, "F 2p": 6, "the rest": 8}}, "ground_state": {"method": "r²SCAN+rVV10", "program": "our DFT code", "energy_above_hull_meV_per_atom": 50, "magnetic_order": "none"}, "notes_on_the_results": {"notes": ["The highest energy at which Rb 4p holds most of the states is −10.06 eV, and the next band begins 5.05 eV above that.", "The remaining notes are on the crystal's structure and ground state.", "In our tests on compounds of Rh, Ir, Pd, Pt or Au with oxygen or a halogen, so narrow a gap in r²SCAN+rVV10 was typically 45 to 65% narrower than HSE06's, which may itself be too wide."]}, "run_times": {"this_property": ["Our DFT code, r²SCAN+rVV10 single point with density of states (7 atoms, 112 k-points, 832-point k-mesh for the density of states): 15 s on 16 vCPUs (AMD EPYC)."]}}